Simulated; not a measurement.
{"step": "Al(acac)Cl* → AlCl* + acac*", "abbreviations": {"acac": "acetylacetonate, C5H7O2"}, "face": "η₂-CuAl(001)", "about": "Part of a network of reactions for the thermal atomic layer deposition of CuAl on itself. The slab was cut from the crystal at rev-vdW-DF2's lattice (a = 12.064, b = 4.085, c = 6.914 Å), and is 11.3 Å thick, with its lowest 70% of atoms held and Al and Cu outermost. That cell is monoclinic, with β = 124.9°. In rev-vdW-DF2 it had the lowest surface energy of 43 endings of 6 low-index faces that aren't polar, each in its smallest cell, at chemical potentials midway between those of the film's equilibria with its two neighbouring solids. In rev-vdW-DF2's tests of this slab with Cl, CO and an adatom, a finer k-mesh than the energies' moved an energy of adsorption by up to 0.02 eV (1.6%), a wider cell (where the site was the same) by 0.01 eV (1.1%), and more held layers by 0.05 eV (3.6%), where the percentages are of those energies' mean size. The film is taken to be this form of the crystal, though it may grow in another, or be amorphous.", "method": "Plane-wave PAW DFT in our DFT code. rev-vdW-DF2 made the structures and vibrations, from starts that learned potentials proposed, and r²SCAN+rVV10, optB88-vdW and RPBE are single points on those structures. optB88-vdW is close kin to rev-vdW-DF2, so their agreement shows little, and RPBE has no dispersion, so it binds large fragments too weakly. A star marks what is adsorbed. Each fragment is alone in its cell on a clean face, where a film that grows is crowded and rough. Energies are electronic, with no zero-point energy unless they say so. The slab is Al60Cu55, with its lowest 80 atoms held, in a cell of 1.23 nm² by 30 Å, with a dipole correction. Its k-mesh is 2×2 shifted for structures and 3×3 shifted for energies, which are extrapolated from a Gaussian smearing of 0.2 eV. Each energy had a search for lower electronic states. rev-vdW-DF2's also tested for a magnet, and the other methods have spin only where it found one. Wavenumbers are with the slab held still, so by the reduced mass the stretch of a bond to one of its atoms is too low, by up to about half where that atom is much the lighter. Reactants and products are each at their lowest found, and apart, from runs that aren't among those timed here. Atoms count as bonded within 1.22 times the sum of their covalent radii plus 0.1 Å, and hollows of different stacking aren't told apart.", "search": "The learned potential PET-MAD began 32 scans, and refined the lowest, which it also tried at 24 other places. Another learned potential climbed from 32 copies of the lowest tops. DFT tried 3 of the lowest paths, and a lower one may exist. Moves between sites and conformers are taken to be faster than the step. One calculator jumped between all these structures, which is the likely cause of any warning on its trajectory's energy.", "known_errors": ["Against 15 barriers of small molecules on Ru, Rh, Ir and NiAl, derived from measurements (three are those of functionals that match molecular beams, one of them RPBE), the mean absolute error was 0.41 eV (46% of the mean size) in rev-vdW-DF2, 0.50 (55%) in r²SCAN+rVV10, 0.35 (39%) in optB88-vdW and 0.16 (18%) in RPBE. On average rev-vdW-DF2 put the 7 from the gas 0.56 eV (77%) too low, the 5 splittings on the surface 0.29 eV (31%) too low and the 3 recombinations 0.28 eV (22%) too high. In rev-vdW-DF2, 29 differences between them of over 0.2 eV (0.87 on average) were 58% off, and 86% had the right sign. So rev-vdW-DF2 missed our pass mark (0.2 eV and 25%, with differences under 50% off and 85% right in sign). RPBE met it. Trends between faces are barely tested. No measured case had a halogen, a precursor or a large ligand, or was on Mo or a silicide.", "In all 26 whole reactions that were checked against tabulated enthalpies (of metal halides, carbonyls and RuO₄), all four methods put the way from the gaseous precursor to the film too far uphill, by a mean 1.6 to 1.9 eV a molecule (47% to 57% of the mean size). Their spread doesn't show this error, and how it's shared among the steps is unknown.", "A random 162 steps were searched again on PET-MAD alone, about three times as hard and from another seed. In rev-vdW-DF2 its top was over 0.1 eV lower (about 14% of a typical barrier) in 24, and that much higher in 11. Only 10 of the lower ones were converged saddles that lead to the products, and those were at most 0.5 eV lower.", "As a test of the program alone, VASP made r²SCAN+rVV10 single points on the same structures for 1099 steps of smaller fragments without spin. Its barriers differed from our DFT code's by a mean 0.004 eV (0.6% of their mean size), and by at most 0.03."], "outcome": "The top is a saddle that was converged on DFT's forces, with a negative curvature along its mode. DFT relaxations from its two sides gave the structures before and after it. Those could stop at 0.05 eV/Å, so either may be a shelf and no true minimum.", "top_above_the_reactants_eV": {"rev-vdW-DF2": 1.73, "r²SCAN+rVV10": 1.93, "optB88-vdW": 1.74, "RPBE": 1.23, "range": "0.70 eV, 42% of their mean size (0.20 eV without RPBE)"}, "reaction_energy_eV": {"rev-vdW-DF2": 1.17, "r²SCAN+rVV10": 1.38, "optB88-vdW": 1.19, "RPBE": 0.81, "range": "0.57 eV, 50% of their mean size (0.21 eV without RPBE)", "signs": "agree"}, "rates": {"about": "By transition-state theory, at kT/h over the highest in free energy of the top and the two sides, with no tunnelling, diffusion or count of equivalent paths. Where two fragments meet, a constant is per site, and is to be multiplied by both coverages. The adsorbate's atoms vibrate harmonically on a rigid slab, with imaginary modes and those under 50 cm⁻¹ raised to that, which understates the entropy of what is loosely bound.", "°C": [200, 300, 400], "forward": {"rev-vdW-DF2_zero_point_change_to_the_top_eV": -0.03, "rev-vdW-DF2_prefactor_over_the_top_at_300_°C_per_s": "1.1e+15", "log10_rate_constant_per_s": {"rev-vdW-DF2": [-3.2, 0.1, 2.4], "r²SCAN+rVV10": [-5.4, -1.7, 0.8], "optB88-vdW": [-3.3, 0.0, 2.3], "RPBE": [2.1, 4.5, 6.1], "range": [7.5, 6.2, 5.3], "range_without_RPBE": [2.2, 1.8, 1.6]}}, "backward": {"rev-vdW-DF2_zero_point_change_to_the_top_eV": 0.0, "rev-vdW-DF2_prefactor_over_the_top_at_300_°C_per_s": "1.1e+13", "log10_rate_constant_per_s": {"rev-vdW-DF2": [7.1, 8.2, 8.9], "r²SCAN+rVV10": [7.2, 8.2, 8.9], "optB88-vdW": [7.3, 8.3, 9.0], "RPBE": [8.6, 9.4, 10.0], "range": [1.5, 1.2, 1.1], "range_without_RPBE": [0.2, 0.1, 0.1]}}}, "in_rev-vdW-DF2": {"apart": {"Al(acac)Cl*": "Al to 2 Al and 1 Cu; O to 1 Al (×2); C to 1 Al", "AlCl*": "Al to 3 Al and 2 Cu; Cl to 1 Al", "acac*": "O to 1 Al (×2)"}, "along_the_path": {"before": {"eV_against_the_top_on_the_structures_mesh": -1.62, "parting_Al1–O15_Å": 1.85, "bonded": "Al to 1 Al and 1 Cu; O to 1 Al (×2); C to 1 Al"}, "top": {"eV_against_the_top_on_the_structures_mesh": 0.0, "parting_Al1–O15_Å": 3.4, "bonded": "Al to 2 Al and 1 Cu; O to 1 Al (×2)"}, "after": {"eV_against_the_top_on_the_structures_mesh": -0.12, "parting_Al1–O15_Å": 4.4, "bonded": "Al to 2 Al and 2 Cu; O to 1 Al (×2)"}}, "at_the_top": {"bonds_to_the_slab_Å": {"Al1–Cu(s)": [2.38], "Al1–Al(s)": [2.53, 2.89], "O7–Al(s)": [1.8], "O15–Al(s)": [1.8]}, "own_bonds_Å": {"C2–C6": 1.5, "C6–O7": 1.29, "C6–C8": 1.4, "C8–C10": 1.4, "C10–C11": 1.5, "C10–O15": 1.28, "Al1–Cl16": 2.14}, "bader_charge_e": -0.92, "bader_charges_e": {"Al1": 0.95, "C2": 0.01, "C6": 0.74, "O7": -1.36, "C8": -0.03, "C10": 0.76, "C11": 0.01, "O15": -1.37, "Cl16": -0.83}, "work_function_eV": {"clean": 4.09, "with_it": 3.85}, "d_band_centre_of_the_bonded_atoms_when_clean_eV": -3.45, "largest_move_of_a_slab_atom_Å": 0.47, "wavenumbers_cm-1": "19i 30 35 41 57 67 85 105 114 125 151 164 167 176 214 331 359 448 487 509 520 616 624 794 937 942 995 1006 1009 1028 1191 1262 1338 1341 1369 1410 1411 1418 1432 1511 1523 2926 2928 2982 2989 3053 3053 3116", "structure_Å": "Al1 0.00 0.00 2.03; C2 -1.70 -4.84 3.88; H3 -2.51 -4.10 4.02; H4 -1.37 -5.21 4.86; H5 -2.13 -5.67 3.29; C6 -0.59 -4.21 3.09; O7 -0.93 -3.68 1.96; C8 0.72 -4.21 3.58; H9 0.90 -4.70 4.53; C10 1.82 -3.61 2.95; C11 3.19 -3.68 3.55; H12 3.53 -2.66 3.80; H13 3.23 -4.30 4.45; H14 3.90 -4.07 2.80; O15 1.70 -2.94 1.86; Cl16 0.35 0.25 4.13; Al(s) -1.56 -0.57 0.12; Cu(s) 1.13 -0.18 -0.06; Al(s) 0.08 2.07 0.01; Al(s) -1.19 -4.06 0.22; Al(s) 2.08 -2.49 0.16"}}, "run_times": ["a search for a fragment's poses with the learned potential PET-MAD (131 atoms): 981 s on 16 vCPUs (AMD EPYC).", "a search for a step's saddles with the learned potential PET-MAD (131 atoms): 1,258 s on 16 vCPUs (Intel Xeon).", "rev-vdW-DF2 search for a saddle and its ends in our DFT code, with the learned potential PET-MAD choosing the steps (131 atoms): 2,094 s on 16 vCPUs (AMD EPYC).", "rev-vdW-DF2 relaxation of a slab in our DFT code (115 atoms): 109 s on 16 vCPUs (Intel Xeon).", "rev-vdW-DF2 single point on a slab in our DFT code, with a search for lower electronic states, 3 runs (115 to 131 atoms): 36 to 750 s each on 16 vCPUs (AMD EPYC, Intel Xeon).", "r²SCAN+rVV10 single point on a slab in our DFT code, with a search for lower electronic states, 2 runs (115 to 131 atoms): 228 to 306 s each on 16 vCPUs (AMD EPYC).", "optB88-vdW single point on a slab in our DFT code, with a search for lower electronic states, 2 runs (115 to 131 atoms): 63 to 135 s each on 16 vCPUs (AMD EPYC, Intel Xeon).", "RPBE single point on a slab in our DFT code, with a search for lower electronic states, 2 runs (115 to 131 atoms): 85 to 86 s each on 16 vCPUs (AMD EPYC).", "searches for saddles and their ends with a learned potential, and not DFT (131 atoms): 15 s on one shared H100.", "rev-vdW-DF2 force constants of an adsorbate by finite differences in our DFT code, 3 runs (131 atoms): 911 to 1,607 s each on 16 vCPUs (AMD EPYC, Intel Xeon)."]}